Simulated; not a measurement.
{"formula": "Ge", "crystal": "Ge", "space_group": "Fd-3m", "property": "how much a point defect lowers the lattice thermal conductivity", "of": {"defect": "Ca on Ge's site", "site": "8a (0.125, 0.125, 0.125)", "charge": -2, "unpaired_electrons": 0, "guest's_distance_from_that_site_in_r²SCAN_Å": 1.05, "masses_amu": {"Ca": 40.1, "Ge": 72.6}, "1e20_per_cm3_as_percent_of_the_atoms": 0.23}, "series": ["Defects on Ge's site in Ge, at a charge of −2, as scatterers of heat", "Ca on Ge's site in Ge, at each charge, as a scatterer of heat", "Ca on Ge's site in different crystals, at a charge of −2, as a scatterer of heat"], "method": {"programs": "VASP 6.6.1 for the forces, phono3py 4.13 for three-phonon scattering and the Boltzmann equation, FourPhonon 1.3 for four-phonon scattering, and our own scripts for the sum over the three lowest branches, isotope scattering (by Tamura's formula), relaxations, force constants and T-matrix", "steps": ["The defect's spin and starting structure were taken from a separate search of ours in VASP, among several structures. By that search's energies in r²SCAN, set against HSE06's band edges, this is its stable charge for Fermi levels from 0.23 to 0.76 eV above the valence-band top, in a gap of 0.76 eV.", "It was relaxed in r²SCAN in supercells of 64 and 216 sites, and from r²SCAN's structure in HSE06 and in PBEsol in 64, each at that method's own lattice constants, in a uniform background charge. Since one k-point can distort a defect in the small supercell, r²SCAN relaxed it there with 4 symmetric ones, and the force that one alone then leaves was taken out of the other two methods' relaxations. Its distances and stretching constants are given for the large supercell in r²SCAN, and for the small one in the other two.", "In each of those, force constants were calculated for the guest and its first neighbours, and for any far-moved or spin-bearing atoms and their neighbours, by moves of ±0.02 Å, with symmetry used for equivalent atoms. In r²SCAN's small supercell that was done for the nearest 18 atoms, out to about the second neighbours, and every method takes the outer ones' part from there. HSE06 and PBEsol take the change from the small supercell to the large one from r²SCAN. Further out, to about 11 Å, the change in the force constants comes from the defect's strain and the pure crystal's third-order constants.", "Each phonon's rate of scattering is the T-matrix's, which holds to all orders for one defect in an endless crystal (after Mingo and others, 2010). It's averaged over the defect's orientations, multiplied by the concentration, and added to the phonon's other rates. A rate that is given for a frequency is a weighted mean over the phonons within about 12% of it, each scaled to it as the fourth power (or within about 20% and as the square, for the pure crystal's). So near a sharp resonance it can be far from the rate at that very frequency. Mass and bonds interfere, so their separate parts don't add up to the whole. A resonance here is a frequency at which one scattering channel's phase shift rises through an odd multiple of π/2, where that channel scatters as strongly as it can. It may be sharp or very broad, and is counted only if the shift goes on by at least 0.1π before it falls back. The shifts are found with the crystal's spectrum smoothed over about 0.2% of its highest frequency, so a resonance that needs a sharper feature of that spectrum, such as a flat band's edge, isn't counted. In 200 tests on coarser grids of frequencies and wavevectors, 96% gave the same result within 3%. In the others the lowest resonance moved by up to 60%, or was found on only one grid.", "The pure crystal was relaxed in each method, at 0 K and with no thermal expansion. HSE06's was relaxed in r²SCAN with the hybrid's change in the forces and stress added, as found in a supercell of 64 atoms.", "Its harmonic force constants come from moving each atom by ±0.02 Å, in r²SCAN in a supercell of 216 atoms. HSE06's and PBEsol's are those, plus the method's own difference from r²SCAN in 64 atoms. Each supercell has one k-point, away from Γ, and a cutoff of 420 eV. The host's Ge has its d shell in the PAW core.", "Its third- and fourth-order constants were fitted to the forces in small, randomly shaken supercells, in r²SCAN and in PBEsol. HSE06 has no fit of its own. It takes r²SCAN's, with the third order multiplied by 1.01, the ratio of the two methods' cubic forces in one shaken supercell.", "The conductivity is the lattice's alone, with three-phonon, four-phonon and natural isotope scattering, and is a mean over directions unless one is named. Relaxation times were summed over a mesh of 29,791 wavevectors, except in the three lowest branches, which our own script summed over 6,000 distinct ones that crowd towards Γ. There the three- and four-phonon rates are interpolated, with the three-phonon ones near Γ calculated on meshes two and four times as fine. For longer waves than were calculated, both are taken to fall as the square of the frequency. What the full solution of the Boltzmann equation adds to the relaxation times' result was taken from a mesh of 9,261 wavevectors, and the tunnelling between branches was added."], "known_error": "This method missed our pass mark against measurements at 300 K. For 11 impurities that give few free carriers, r²SCAN's added thermal resistivity is typically off by a factor of 1.6, either way, where the mark was 1.5. The worst three are off by 2.5 to 3, and the conductivity itself typically by 22%. Of 21 pairs of their samples that differ clearly, 15 are in the right order. A twelfth impurity gave no result. It's much worse for dopants that give free carriers. For five in Si, 3C-SiC and GaN, the measured added resistivity is typically four times r²SCAN's, and can be far more, probably because the carriers' own scattering is left out. So these values aren't those of a crystal with that many free carriers. The change in the force constants is cut off beyond the nearest atoms, in every method alike. Against r²SCAN's own forces for a frozen sound wave, on ten dopants, that put the bonds' part of the scattering off by about 10% in the middle of the acoustic band, and by a typical factor of 1.5 (2.7 at worst) at the lowest frequencies tested, either way. Against published calculations of 12 defects, r²SCAN's added resistivity is within 40% for nine. For three shallow dopants it's about two to four times smaller than theirs, which we haven't explained."}, "results": {"r²SCAN": {"mean_conductivity_at_300_K_without_free_carriers_W_per_m_K": {"pure": 57.9, "1e17 per cm³": 57.7, "1e18 per cm³": 55.9, "1e19 per cm³": 45.5, "1e20 per cm³": 22.5, "1e21 per cm³": 6.7}, "defects_per_cm3_that_lower_it_by": {"a tenth": 3.5e+18, "half": 5.4e+19}, "with_1e20_defects_per_cm3": {"fall_at_300_K_percent": 61, "added_thermal_resistivity_at_300_K_m_K_per_kW": 27, "conductivity_at_300_K_with_part_of_the_scattering_W_per_m_K": {"the change of mass alone": 54.4, "the change of the bonds alone": 22.2}, "other_conductivities_W_per_m_K": {"at 200 K": {"pure": 90.7, "with_defects": 29.0}, "at 400 K": {"pure": 42.4, "with_defects": 18.8}, "at 600 K": {"pure": 27.0, "with_defects": 14.3}, "with boundaries that limit free paths to 20 nm, at 300 K": {"pure": 8.64, "with_defects": 5.42}, "with boundaries that limit free paths to 100 nm, at 300 K": {"pure": 19.9, "with_defects": 8.84}, "with boundaries that limit free paths to 1000 nm, at 300 K": {"pure": 37.5, "with_defects": 13.2}}, "below_which_half_of_the_heat_is_carried_by_relaxation_times_at_300_K": {"frequency_THz": {"pure": 1.7}, "free_path_nm": {"pure": 270}}, "mean_scattering_rates_of_phonons_at_300_K_per_ns": {"0.5 THz": {"by_their_mass_alone": 0.0022, "in_the_pure_crystal": 0.72}, "1 THz": {"by_their_mass_alone": 0.037, "in_the_pure_crystal": 3.2}, "1.5 THz": {"by_their_mass_alone": 0.23, "in_the_pure_crystal": 8.7}, "2 THz": {"by_their_mass_alone": 1.6, "in_the_pure_crystal": 21}, "3 THz": {"by_their_mass_alone": 8.3, "in_the_pure_crystal": 58}, "4 THz": {"by_their_mass_alone": 6.6, "in_the_pure_crystal": 55}}}, "lowest_resonance": {"frequency_THz": 1.5}, "the_guest's_neighbours": [{"to": "3 Ge", "distance_Å": 2.85, "stretching_constant_eV_per_Å2": 4.1}, {"to": "1 Ge", "distance_Å": 2.91, "stretching_constant_eV_per_Å2": 3.7}], "Ge's_neighbours_in_the_pure_crystal": [{"to": "4 Ge", "distance_Å": 2.46, "stretching_constant_eV_per_Å2": 6.8}], "principal_stiffnesses_against_moving_that_atom_alone_eV_per_Å2": {"Ca": [3.6, 3.6, 9.2], "Ge in the pure crystal": [11.7, 11.7, 11.7]}}, "HSE06": {"no_result": "By the symmetry of its structure in HSE06, some of the guest's principal stiffnesses should be equal, but they came out 13% apart. So the force constants that HSE06 takes from r²SCAN don't fit that structure, and no values are given."}, "PBEsol": {"no_result": "By the symmetry of its structure in PBEsol, some of the guest's principal stiffnesses should be equal, but they came out 16% apart. So the force constants that PBEsol takes from r²SCAN don't fit that structure, and no values are given."}}, "structure": {"host": {"cell_in_Å": {"r²SCAN": {"a": 5.68}, "HSE06": {"a": 5.675}, "PBEsol": {"a": 5.701}}, "sites_in_r²SCAN": [["Ge", "8a", 0.125, 0.125, 0.125]], "origin_choice": 2, "starting_structure": "a measured one from the Crystallography Open Database"}, "the_guest's_place_in_r²SCAN_as_fractions_of_the_cell": [0.232, 0.018, 0.232], "nearby_atoms_in_r²SCAN_in_Å_from_the_guest_with_x_along_a_and_y_in_the_plane_of_a_and_b": [["Ca", 0.0, 0.0, 0.0], ["Ge", 0.71, 1.95, -1.95], ["Ge", -1.95, 1.95, 0.71], ["Ge", -1.95, -0.71, -1.95], ["Ge", 1.68, -1.68, 1.68], ["Ge", -0.69, -2.26, 2.26], ["Ge", 2.26, -2.26, -0.69], ["Ge", 2.26, 0.69, 2.26], ["Ge", -0.69, 3.45, 2.2], ["Ge", -0.69, -2.2, -3.45], ["Ge", -3.45, -2.2, -0.69], ["Ge", -3.45, 0.69, 2.2], ["Ge", 2.2, 3.45, -0.69], ["Ge", 2.2, 0.69, -3.45], ["Ge", 3.64, -0.77, -2.08], ["Ge", 0.77, -3.64, -2.08], ["Ge", 3.64, 2.08, 0.77], ["Ge", 0.77, 2.08, 3.65], ["Ge", -2.08, -0.77, 3.65], ["Ge", -2.08, -3.64, 0.77]]}, "notes": {"on all the methods": ["These values are for this defect alone, spread at random, with no clusters or precipitates. The higher concentrations may be far more than the crystal can dissolve.", "A charged defect comes with free carriers or with other defects that balance its charge, and their own scattering is left out, as is any heat that carriers conduct. For a shallow dopant, the free carriers can scatter more than the dopant does.", "In r²SCAN the guest has moved 1.1 Å off the site of the Ge that it replaces, so it isn't a plain substitution, and is more like an interstitial beside a vacancy.", "In r²SCAN the defect has less symmetry in the small supercell than in the large one. So where HSE06 and PBEsol split neighbours or stiffnesses that are alike in r²SCAN, that's probably their small supercell's doing.", "Spin–orbit coupling is left out.", "In r²SCAN, the added resistivity at 1e20 per cm³ changes by 2.6% without the finest mesh of wavevectors, by relaxation times, and by 2.1% if the second neighbours' own force constants come from the strain alone.", "In the small supercell, one k-point leaves a force of up to 0.15 eV/Å in r²SCAN on the structure that was relaxed with several. So the defect feels its periodic images strongly there, and the other methods' differences from r²SCAN are less sure.", "The pure crystal's band gap closes, or nearly so, at Γ in PBEsol. The supercells' k-points avoid Γ, and have a gap.", "The pure crystal's own force constants and scattering rates were calculated once beforehand, in 178 core-hours, which the runs below leave out.", "VASP prints its BRMIX warning once in a charged cell's first, rough run, since that starts from neutral atoms' density. That one is harmless."], "on r²SCAN": ["Left free, it lost some of the symmetry of r²SCAN's structure in the small supercell, but gained only 4 meV by that. The single k-point lacks that symmetry too and is the likely cause, so it was relaxed again with the symmetry held, and that is the structure used."]}, "run_times": ["r²SCAN relaxation in VASP, 3 runs (64 to 216 atoms): 477 to 664 s each on 32 vCPUs (AMD EPYC).", "r²SCAN relaxation in VASP (64 atoms): 86 s on 16 vCPUs (AMD EPYC).", "r²SCAN force constants in VASP (64 atoms): 3,289 s on 16 vCPUs (AMD EPYC).", "the change in the force constants, and the supercell's stability, 4 runs: 1 to 2 s each on 4 vCPUs (AMD EPYC, Intel Xeon).", "r²SCAN force constants in VASP, 4 runs (216 atoms): 1,204 to 1,355 s each on 32 vCPUs (AMD EPYC, Intel Xeon).", "the T-matrix, and the Boltzmann equation in phono3py, 3 runs: 305 to 458 s each on 16 vCPUs (AMD EPYC, Intel Xeon).", "the scattering's phase shifts, for any resonances, 3 runs: 86 to 100 s each on 16 vCPUs (AMD EPYC).", "HSE06 relaxation in VASP, 2 runs (64 atoms): 373 to 410 s each on 16 vCPUs (AMD EPYC).", "HSE06 force constants in VASP, 2 runs (64 atoms): 625 to 2,544 s each on 16 vCPUs (AMD EPYC).", "PBEsol relaxation in VASP, 2 runs (64 atoms): 119 to 149 s each on 16 vCPUs (AMD EPYC).", "PBEsol force constants in VASP (64 atoms): 644 s on 16 vCPUs (AMD EPYC)."]}